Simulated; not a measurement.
{"formula": "NaAuF5", "space_group": "P-1", "property": "electric field gradients and quadrupole couplings", "method": {"name": "r²SCAN", "program": "dft", "known_error": "These runs use's own PAW data, which differ from the ground state's."}, "notes": ["The gradients are for atoms at rest. Vzz is the tensor's principal value of largest size. A coupling is the size of eQVzz/h, for the isotope's tabulated quadrupole moment Q (Stone, IAEA, INDC(NDS)-0833, 2021). A site's number counts its element's sites in the structure's order.", "Spin–orbit coupling is left out, which can move the gradients at and beside Au. In our tests it moved some heavy elements' by next to nothing, and Bi's in Bi₂Se₃ by over half.", "The remaining notes are on the crystal's structure and ground state.", "In our tests on compounds of Rh, Ir, Pd, Pt or Au with oxygen or a halogen, the gap in r²SCAN was typically 30 to 50% narrower than HSE06's, which may itself be too wide.", "With spin–orbit coupling a gap in r²SCAN is usually too narrow, so it needn't be nearer the real one than the gap without."], "values": {"sites": {"Na": {"Vzz_1e21_V_per_m2": 0.63, "asymmetry": 0.19, "isotope": "23Na", "quadrupole_coupling_size_MHz": 1.58, "highest_NQR_line_MHz": 0.796}, "Au1": {"Vzz_1e21_V_per_m2": 2.36, "asymmetry": 0.79, "Vzz_axis": "towards a neighbouring F", "isotope": "197Au", "quadrupole_coupling_size_MHz": 31.2, "highest_NQR_line_MHz": 17.1}, "Au2": {"Vzz_1e21_V_per_m2": -15.6, "asymmetry": 0.54, "Vzz_axis": "at 89° to its shortest bond (to F)", "isotope": "197Au", "quadrupole_coupling_size_MHz": 207, "highest_NQR_line_MHz": 108}, "F1": {"Vzz_1e21_V_per_m2": 28.9, "asymmetry": 0.08}, "F2": {"Vzz_1e21_V_per_m2": 22.3, "asymmetry": 0.08}, "F3": {"Vzz_1e21_V_per_m2": 29.0, "asymmetry": 0.06}, "F4": {"Vzz_1e21_V_per_m2": 29.3, "asymmetry": 0.05}, "F5": {"Vzz_1e21_V_per_m2": 23.1, "asymmetry": 0.08}}}, "structure": {"cell": {"a": 4.736, "b": 5.206, "c": 8.412, "alpha": 80.4, "beta": 89.01, "gamma": 77.99}, "sites": [["Na", "2i", 0.0322, 0.5254, 0.7139], ["Au", "1a", 0, 0, 0], ["Au", "1f", 0.5, 0, 0.5], ["F", "2i", 0.1404, 0.0808, 0.1936], ["F", "2i", 0.1285, 0.2195, 0.5353], ["F", "2i", 0.2204, 0.6438, 0.0496], ["F", "2i", 0.2928, 0.1361, 0.8744], ["F", "2i", 0.4407, 0.6909, 0.6485]], "relaxed_in": "r²SCAN", "starting_structure": "a calculated one from the Alexandria database"}, "ground_state": {"method": "r²SCAN", "program": "dft", "energy_above_hull_meV_per_atom": 23, "magnetic_order": "none"}, "notes_on_the_results": {"notes": ["By Löwdin's projections in the DFT code, Au1's d orbitals hold 8.23 electrons, and dxy + dx²−y² − (dxz + dyz)/2 − dz² is +0.01, with z along the axis of Vzz; Au2's d orbitals hold 8.81 electrons, and dxy + dx²−y² − (dxz + dyz)/2 − dz² is −0.89, with z along the axis of Vzz. These counts move charge from anions to cations, so they compare only between sites with like neighbours, and to about 0.03 electron. A positive imbalance makes Vzz more positive, but uneven p orbitals, which aren't counted, often outweigh it.", "The gradient at Au1 and Au2 is less sure than the known error says. Those of linear gold(I) were 11 to 38% too small, and those of square-planar gold(III) up to 1.9 mm/s off, most of all where the measured one is near zero."]}, "run_times": {"this_property": ["r²SCAN single point with electric field gradients (14 atoms, 196 k-points): 61 s on 4 vCPUs (Intel Xeon).", "r²SCAN single point (14 atoms, 196 k-points): 22 s on 16 vCPUs (Intel Xeon).", "Together these used 9.9 vCPU-minutes."]}}